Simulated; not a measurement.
{"formula": "Sr3Au2Ga4", "space_group": "C2/m", "property": "Mössbauer parameters", "of": {"nucleus": "197Au"}, "method": {"name": "r²SCAN", "program": "dft", "known_error": "Those of linear gold(I) were 11 to 38% too small, and those of square-planar gold(III) up to 1.9 mm/s off, most of all where the measured one is near zero."}, "notes": ["Spin–orbit coupling is left out, which can move the gradients at and beside Au. In our tests it moved some heavy elements' by next to nothing, and Bi's in Bi₂Se₃ by over half.", "The line was fitted to shifts from −1.47 to +2.45 mm/s, so one outside that range may be further off."], "structure": {"cell": {"a": 11.804, "b": 4.417, "c": 8.99, "beta": 102.82}, "sites": [["Sr", "2a", 0, 0, 0], ["Sr", "4i", 0.3279, 0, 0.336], ["Au", "4i", 0.3891, 0, 0.7237], ["Ga", "4i", 0.0482, 0, 0.3862], ["Ga", "4i", 0.2726, 0, 0.9418]], "relaxed_in": "r²SCAN", "starting_structure": "a calculated one from the Alexandria database"}, "values": {"sites": {"Au": {"isomer_shift_mm_per_s": null, "quadrupole_splitting_mm_per_s": 4.13, "Vzz_1e21_V_per_m2": 38.2, "asymmetry": 0.35, "Vzz_axis": "at 89° to its shortest bond (to Ga)"}}}, "ground_state": {"method": "r²SCAN", "program": "dft", "energy_above_hull_meV_per_atom": 23, "magnetic_order": "none"}, "notes_on_the_results": {"notes": ["The parameters are for atoms at rest. Velocities are for the γ ray of 77.3 keV. The splitting has the sign of eQVzz, for the ground level's tabulated quadrupole moment Q of +547 mb (Stone, IAEA, INDC(NDS)-0833, 2021).", "At Au the isomer shift comes out as +5.13 mm/s.", "By Löwdin's projections in the DFT code, Au's d orbitals hold 9.61 electrons, and dxy + dx²−y² − (dxz + dyz)/2 − dz² is −0.06, with z along the axis of Vzz. These counts move charge from anions to cations, so they compare only between sites with like neighbours, and to about 0.03 electron. A positive imbalance makes Vzz more positive, but uneven p orbitals, which aren't counted, often outweigh it.", "The isomer shift is against a source in Pt, from the density at the nucleus by a straight line that is fitted to the measured shifts of 12 sites. It misses those by nearly a fifth of their range, so the shift isn't given as a value."]}, "run_times": {"this_property": ["r²SCAN single point with electric field gradients (9 atoms, 1,920 k-points): 68 s on 16 vCPUs (Intel Xeon).", "r²SCAN single point with electric field gradients on a coarser k-mesh as a check (9 atoms, 810 k-points): 2.1 min on 4 vCPUs (Intel Xeon).", "r²SCAN single point (9 atoms, 450 k-points): 19 s on 16 vCPUs (AMD EPYC).", "Together these used 32 vCPU-minutes."]}}